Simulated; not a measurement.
{"formula": "CoInTaS3", "space_group": "P2_1/m", "property": "magnetocrystalline anisotropy and orbital moments", "method": {"name": "r²SCAN with spin–orbit coupling, in the projected form, by second variation, summed by tetrahedra", "program": "dft", "known_error": "On 20 ferromagnetic metals in our tests, given their measured structures and orders, it had the measured easy direction for 16 and the anisotropy constant within a factor of two for 10, but another order can reverse its sign. r²SCAN has no unique form for spins that can tilt. On 60 random magnets with small cells, in the DFT code but with smearing, older PAW data and coarser k-meshes, the spin–orbit part in its multicollinear form, which we trust less, differed from the projected form's by a median of 21%, and had the other sign for 6. In the projected form, second variation came within 10% of self-consistent runs for 56 of the 58 of those that had both."}, "notes": ["With so heavy an element, second variation can be a third off a self-consistent result.", "The anisotropy is for 0 K, and includes the dipolar energy. We haven't tested the orbital moments against measurements.", "An element's sites are numbered as they come in the structure.", "The remaining notes are on the crystal's structure and ground state.", "Without a U, r²SCAN can turn an insulating sulfide or selenide with moments into a metal, as r²SCAN did GaV₄S₈ in our tests, though most such metals had no gap in HSE06 either.", "r²SCAN can give a metal moments that are too large, or that the real one lacks, and can choose the wrong order.", "r²SCAN puts the magnetic metals Cr, Fe and Co too low in energy beside many of their compounds, so this crystal's energy above the hull may be too high."], "caution": "The crystal's structure or ground state is in some doubt; see the notes after the results.", "structure": {"cell": {"a": 7.926, "b": 3.448, "c": 9.951, "beta": 116.52}, "sites": [["Co", "2e", 0.0793, 0.25, 0.1065], ["In", "2e", 0.322, 0.25, 0.7952], ["Ta", "2e", 0.712, 0.25, 0.6767], ["S", "2e", 0.0742, 0.25, 0.3306], ["S", "2e", 0.552, 0.25, 0.3849], ["S", "2e", 0.764, 0.25, 0.9326]], "relaxed_in": "r²SCAN", "starting_structure": "a calculated one from the Alexandria database"}, "values": {"anisotropy_constant_MJ_per_m3": 0.36, "anisotropy_energy_meV_per_magnetic_atom": 0.28, "easy_axis": "b", "hard_axis": "[0.98 0 1]", "direction_is_clear_of_the_k_point_error": true, "spin_magnetisation_T": 0.12, "orbital_moments_μB": {"spins along b": {"Co": 0.068, "Ta": -0.028, "S3": -0.002}, "spins along [1 0 −0.40]": {"Co": 0.048, "Ta": -0.023, "S3": -0.001}}}, "ground_state": {"method": "r²SCAN", "program": "dft", "energy_above_hull_meV_per_atom": 104, "magnetic_order": "ferromagnetic", "kind_of_order_is_decided_in_this_method": false}, "notes_on_the_results": {"notes": ["Spin–orbit coupling is added to the collinear state by second variation. In r²SCAN the spin moments within atomic spheres are Co 1.42, Ta −0.14, S3 0.07 μB.", "The easiest direction is b. Spins along [1 0 −0.40] cost 0.276 meV per magnetic atom more, and along [0.98 0 1], the hardest, 0.389. The barrier between the first two is K = 0.363 MJ/m³, to within about 0.021 from the k-points and how they are summed.", "In meV per magnetic atom, the energy along [1 0 −0.40] less that along b is made of +0.260 from spin–orbit coupling in second variation with smearing, +0.003 from removing the smearing and +0.013 from the dipolar fields between the atoms (without a sample's shape). Half the change in each element's spin–orbit energy is Co +0.280, In −0.003, Ta −0.007, S −0.016. That splits what two elements cause together equally between them, and would add up to the first part if second order were exact.", "Orbital moments are means over a site's atoms, projected on orthogonalised (Löwdin) atomic orbitals, in second variation, and positive where parallel to the atom's spin.", "The anisotropy field 2|K|/M would be 7.7 T and the hardness 5.68, but no field, magnetic hardness or energy product is given as a value where μ₀M is under 0.2 T.", "The dipolar part is summed over the spin density of the run without spin–orbit coupling. It leaves out each atom's field on itself, taking an atom to be all the points that lie nearest to it. With touching spheres as the atoms, it would be +0.012 meV per magnetic atom, in place of +0.013.", "In its projected form, r²SCAN sees the spin density only along the direction that is being tested, so a tilt of the spins away from that direction has no exchange field.", "The finest k-mesh has 1,440 points. The directions' energies are summed on it by tetrahedra, which have no smearing but converge more slowly with the k-mesh. The density, the spin and orbital moments and the elements' shares have a Gaussian smearing of 0.1 eV. The PAW data and the cutoff, of 561 eV, are the defaults of the DFT code.", "The remaining notes are on the crystal's structure and ground state.", "The crystal's relaxation moved far from the starting structure.", "The magnetic order is undecided, since the lowest states are too close to rank with confidence."]}, "run_times": {"this_property": ["r²SCAN single point (12 atoms, 180 k-points, spin-polarised): 60 s on 8 vCPUs (Intel Xeon).", "NumPy and SciPy, dipolar sum over the spin density: 11 s on 8 vCPUs (Intel Xeon).", "r²SCAN single point with force-theorem magnetic anisotropy, continued from the converged state (12 atoms, 180 k-points, 1,440-point k-mesh for the non-self-consistent bands, spin-polarised): 7.8 min on 8 vCPUs (Intel Xeon).", "Together these used 72 vCPU-minutes."]}}